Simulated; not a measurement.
{"formula": "CuFe2S3", "space_group": "Pnma", "property": "the elastic constants, and the bulk, shear and Young's moduli", "method": {"name": "small strains, starting from the crystal as relaxed in BEEF-vdW", "program": "VASP 6.6.1", "run_in": "BEEF-vdW", "as_run": ["VASP strained the relaxed crystal, in BEEF-vdW."], "in_general": "The cell is strained slightly along each independent direction, its atoms are relaxed, and the elastic constants are read from the stresses, in the ground state's own method and magnetic order. The moduli are Hill's means for a dense polycrystal at 0 K. They say how a perfect crystal gives at first, and nothing of when it yields or breaks. Our DFT code, VASP or ABINIT gives the forces and stresses, and our own scripts fit the constants to them. Outside our DFT code they also relax the atoms, and they correct VASP's stress for its cutoff."}, "notes": ["VASP strained the relaxed crystal, in BEEF-vdW."], "values": {"bulk_modulus_in_GPa": null, "shear_modulus_in_GPa": null, "Young's_modulus_in_GPa": null}, "structure": {"cell": {"a": 6.291, "b": 11.111, "c": 6.46}, "sites": [["Cu", "4c", 0.1208, 0.25, 0.081], ["Fe", "8d", 0.133, 0.0853, 0.5823], ["S", "4c", 0.2538, 0.25, 0.4138], ["S", "8d", 0.2316, 0.5839, 0.4058]], "relaxed_in": "BEEF-vdW", "starting_structure": "a measured one from the Crystallography Open Database"}, "notes_on_the_results": {"notes": ["Stiffness: no result. A strained cell's calculation didn't finish."]}, "run_times": {"this_calculation": ["The learned potential PET-OMat, finite-difference Hessian to precondition DFT's relaxation, 4 runs (24 atoms): 12 to 14 s each on 4 vCPUs (AMD EPYC), summing to 52 s.", "VASP, BEEF-vdW relaxation in a fixed cell for the elastic constants, 3 runs (24 atoms, 486 k-points, spin-polarised): from 2.7 h (6 steps) to 6.9 h (5 steps) on 32 vCPUs, summing to 13 h.", "VASP, BEEF-vdW relaxation in a fixed cell for the elastic constants, unfinished (24 atoms, 486 k-points, spin-polarised): 10 h on 32 vCPUs (AMD EPYC).", "Together these used 729 vCPU-hours."]}}